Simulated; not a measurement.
{"formula": "NaMn3Br8", "space_group": "C2/m", "property": "band gap", "method": {"name": "HSE06, without phonons or spin–orbit coupling", "program": "dft", "known_error": "In our tests HSE06 and r²SCAN disagreed on which magnets are half-metals, as on Co₂MnSi and Co₂FeSi, and we have no test of one spin's gap against measurement."}, "notes": ["HSE06 exaggerates a metal's splitting of the spins, and can make a half-metal of one that really has no such gap, or no moments.", "The calculation keeps the crystal's symmetry, so it could miss a gap that needs orbitals or charges to order, or atoms to pair.", "The remaining notes are on the crystal's structure and ground state.", "r²SCAN+U+rVV10 can choose the wrong magnetic order, or give one to a crystal that really has none."], "caution": "The crystal's structure or ground state is in some doubt; see the notes after the results.", "values": {"band_gap_eV": 0.0, "gap_of_one_spin_eV": 4.13, "sizes_of_the_largest_moments_within_atomic_spheres_μB": {"Mn": 4.52}}, "structure": {"cell": {"a": 13.6, "b": 7.735, "c": 7.449, "beta": 124.29}, "sites": [["Na", "2a", 0, 0, 0], ["Mn", "2b", 0, 0.5, 0], ["Mn", "4e", 0.25, 0.25, 0], ["Br", "4i", 0.2519, 0, 0.2417], ["Br", "4i", 0.249, 0, 0.7463], ["Br", "8j", 0.0072, 0.2724, 0.758]], "relaxed_in": "r²SCAN+U+rVV10 (U = 1.7 eV on Mn)", "starting_structure": "a calculated one from the Alexandria database"}, "ground_state": {"method": "r²SCAN+U+rVV10", "program": "dft", "energy_above_hull_meV_per_atom": 41, "band_gap_eV": 0.0, "magnetic_order": "ferromagnetic"}, "notes_on_the_results": {"notes": ["It is a half-metal in HSE06: the minority spin has a gap of 4.13 eV, with the Fermi level about 0.8 eV above the gap's lower edge.", "In r²SCAN+U+rVV10 it is a half-metal too.", "The remaining notes are on the crystal's structure and ground state.", "The ground state's Fermi level lies about 0.4 eV below a gap of about 2.8 eV, with 1 hole between them for every 12 atoms.", "The crystal comes out as a metal with its U, which suits insulators: a U favours moments, and an order of charges or orbitals that would open a gap can be missed."]}, "run_times": {"this_property": ["HSE06 single point with band energies (12 atoms, 48 k-points, bands at 6 k-points, spin-polarised): 4.0 min on 16 vCPUs (AMD EPYC).", "HSE06 single point with band energies (12 atoms, 48 k-points, bands at 6 k-points, spin-polarised): 3.6 min on 32 vCPUs (AMD EPYC).", "PBEsol+U single point, 2 runs (12 atoms, 2×2×2 k-mesh, spin-polarised): 5 to 9 s each on 4 vCPUs.", "PBEsol+U search for the lowest filling of the orbitals (12 atoms, 2×2×2 k-mesh, spin-polarised, light settings): 11 s on 4 vCPUs (Intel Xeon 6975P-C).", "Together these used 3.0 vCPU-hours."]}}